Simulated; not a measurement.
{"formula": "La5Zn2Te", "space_group": "I4/mcm", "property": "magnetic ground state among collinear orders", "method": {"name": "r²SCAN", "program": "dft", "known_error": "On metals with no moment on V to Ni or in an f shell in our tests, it told rightly whether a magnet has a net moment or is an antiferromagnet in 4 of 7, gave moments to 7 of 18 that have no magnetic order, and made weak magnets' moments several times too large. Its competing phases and elements may have used any of our builds. Put on one zero, their energies agreed within 0.13 meV per atom in nine of ten, but about one magnetic run in fifty ended in another state."}, "notes": ["The moments are spins alone, and a site's is that within a sphere whose radius is about 0.4 of its atom's shortest bond.", "A label such as La1 counts that element's sites, in the structure's order.", "The values with spin–orbit coupling rest on a further run, with no atom moved and the spins started along c. All the others leave it out."], "caution": "Some of these results are doubtful; see the notes after them.", "structure": {"cell": {"a": 8.725, "c": 12.926}, "sites": [["La", "4c", 0, 0, 0], ["La", "16l", 0.1526, 0.6526, 0.143], ["Zn", "8h", 0.3553, 0.8553, 0], ["Te", "4a", 0, 0, 0.25]], "relaxed_in": "r²SCAN", "starting_structure": "a calculated one from the Alexandria database"}, "values": {"magnetic_order": "ferromagnetic", "kind_of_order_is_decided_in_this_method": false, "net_moment_μB_per_formula_unit": 0.22, "magnetisation_T": 0.01, "site_moments_μB": {"La1": 0.1}, "spin_polarisation_at_fermi_level_percent": -9, "with_spin_orbit": {"net_spin_moment_μB_per_formula_unit": 0.08}, "without_it_on_the_same_k_points": {"net_spin_moment_μB_per_formula_unit": 0.07}, "list_of_orders": [{"order": "parallel spins", "energy_meV_per_magnetic_atom": 0}, {"order": "no moments", "energy_meV_per_magnetic_atom": 7.1}]}, "ground_state": {"method": "r²SCAN", "program": "dft", "energy_above_hull_meV_per_atom": 43}, "notes_on_the_results": {"notes": ["By their coarse meshes of k-points, the list's energies can be several meV off.", "The polarisation is averaged over about 0.1 eV, and is negative since it favours the minority spin.", "The magnetic order is undecided, since the lowest states are too close to rank with confidence. The values are for one of them. The pairs that Te bridges at over 140° are La–Te–La at 6.46 Å (180°). DFT often gives a metal weak moments that the real one lacks, so this one's may not be real.", "This is the lowest state found from seven collinear starts. The list's distances and energies, per magnetic atom, are from rougher runs with fewer k-points, on the structure relaxed from parallel spins. With the full k-points, and relaxed only where that promised a gain, the best other state lies 2.0 meV per magnetic atom higher. The atoms that count as magnetic here are 1/5 of the La."]}}